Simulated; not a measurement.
{"formula": "BaNd2PdO5", "space_group": "P4/mbm", "property": "large polarons", "method": {"name": "r²SCAN, by Fröhlich's model and Feynman's solution of it, from the band masses, the Born charges and the vibrations at Γ", "program": "our DFT code", "known_error": "In our tests on six simple semiconductors and halides, the electrons' coupling lay within 20% of the value that follows from measurements in five (listed by Devreese, arXiv:cond-mat/0004497) and was half of it in CuCl (whose measured phonon we took from memory), and holes, edges of d or f bands and compounds of Pb, Bi or Po weren't tested; none of those tests used our PAW files with 4f in the core."}, "notes": ["With 4f held in the core, the band edges are those of the other electrons, and the real crystal may have a 4f level between them.", "Masses are in electron masses, at the polar phonons' energy from each band edge, and α is the Fröhlich coupling. The model leaves out short-range forces, which can trap a carrier whatever its α.", "Here k is in the reciprocal vectors of the cell that is given.", "The remaining notes are on the crystal's structure and ground state.", "Nd is calculated as trivalent, with its 4f electrons held in the core, so their moment and levels are left out. Its PAW file is pslibrary's, regenerated with an added f projector that was set by agreement with VASP.", "The gap in r²SCAN is usually too narrow, but the 4f levels that are left out, above all Pr's and Tb's, can really lie inside a wide gap, and make the real one narrower still."], "caution": "Some of these results are doubtful; see the notes after them.", "structure": {"cell": {"a": 6.763, "c": 5.92}, "sites": [["Ba", "2a", 0, 0, 0], ["Nd", "4h", 0.1725, 0.6725, 0.5], ["Pd", "2d", 0, 0.5, 0], ["O", "2b", 0, 0, 0.5], ["O", "8k", 0.3594, 0.8594, 0.25]], "relaxed_in": "r²SCAN", "starting_structure": "a measured one from the Crystallography Open Database"}, "values": {"electron_frohlich_coupling": 4.96, "electron_polaron_binding_meV": 254, "electron_polaron_mass_m_e": null, "hole_frohlich_coupling": null, "hole_polaron_binding_meV": null, "hole_polaron_mass_m_e": null, "mean_longitudinal_polar_phonon_meV": 47}, "ground_state": {"method": "r²SCAN", "program": "our DFT code", "energy_above_hull_meV_per_atom": 0, "magnetic_order_without_4f_moments": "none"}, "notes_on_the_results": {"notes": ["ε∞ is 5.20 and ε₀ is 23.7, and 1/ε∞ − 1/ε₀, as a mean over directions, is 0.150. The longitudinal polar modes that screen most lie between 20 and 85 meV. One mean stands for them only roughly.", "Electrons, at a point near k = (0.29, 0.25, 0.5): the conductivity mass is 1.9, and α uses ⟨√m⟩² = 3.5. Summed over the polar modes, α is 4.96, and with a mean phonon of 47 meV the length √(ħ/2mω) is 4.8 Å. The polaron is bound by 254 meV, and its mass is 11. With the band's anisotropy, the coupling is taken to add to the polaron's mass as α = 5.76 would in a round band. By direction and band, the masses run from about 1.3 to 19 or more, so one mass stands for them only roughly. The polaron's mass counts as no value, since at so strong a coupling it rises steeply with any error in α, and the carrier may trap itself.", "Holes, at Z: the conductivity mass is 4.3, and α uses ⟨√m⟩² = 3.9, over 3 bands. Summed over the polar modes, α is 5.19, and with a mean phonon of 47 meV the length √(ħ/2mω) is 4.5 Å. The polaron is bound by 266 meV, and its mass is 20. The bands' mixing, which is left out, would make the polaron heavier. By direction and band, the masses run from about 1.8 to 10 or more, so one mass stands for them only roughly. So heavy a carrier, with so short a length, may really be a small polaron, which this model doesn't describe. None of these numbers for the holes counts as a value, since in r²SCAN another valley at a point near k = (0.43, 0.43, 0.5), or a flat stretch of the band, lies within 0.05 eV of their edge, and the model leaves that out."]}, "run_times": {"this_property": ["Our DFT code, r²SCAN DFPT Γ-point phonons, permittivity and Born charges with their ground state (18 atoms, 48 k-points, 96-point k-mesh for the field's response in a reduced basis): 5.0 min on 16 vCPUs (AMD EPYC).", "Our DFT code, r²SCAN single point with band energies, 2 runs (18 atoms, 36 k-points): 9 s (bands at 49 k-points) and 21 s (bands at 197 k-points) on 16 vCPUs (AMD EPYC).", "Our DFT code, r²SCAN single point with band energies, 4 runs (18 atoms, 36 k-points): from 11 s (bands at 1 k-point) to 18 s (bands at 19 k-points) on 4 vCPUs (AMD EPYC), summing to 54 s.", "Together these used 92 vCPU-minutes."]}}